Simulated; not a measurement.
{"formula": "Bi4TeS5", "space_group": "C2/m", "property": "lattice thermal conductivity", "of": {"temperature_K": 300}, "method": {"name": "harmonic phonons by finite displacements in r²SCAN+rVV10", "program": "Our DFT code for the forces and phonopy 4.13 for the interpolation, with our own scripts for the force constants and sums", "known_error": "In our tests of r²SCAN, 11 of 136 crystals with a measured structure had an imaginary mode, and in 7 crystals whose lowest mode was at 20i to 73i cm⁻¹, VASP's lay within 9 cm⁻¹ of it."}, "notes": ["The vibrations are calculated without spin–orbit coupling, which can shift them with such heavy atoms.", "The remaining notes are on the crystal's structure and ground state.", "The ground state's two gaps alone don't show whether spin–orbit coupling has inverted the bands.", "Without spin–orbit coupling, the gap in r²SCAN+rVV10 of a compound of Pb, Bi or Po can be far wider than the real one, as it is in PbTe and Bi₂Te₃.", "With spin–orbit coupling a gap in r²SCAN+rVV10 is usually too narrow, unless the bands are inverted, so it needn't be nearer the real one than the gap without."], "caution": "Some of these results are doubtful; see the notes after them.", "values": {"conductivity_W_per_m_K": null}, "structure": {"cell": {"a": 17.809, "b": 4.118, "c": 8.388, "beta": 105.87}, "sites": [["Bi", "4i", 0.186, 0, 0.1182], ["Bi", "4i", 0.4797, 0, 0.7108], ["Te", "2a", 0, 0, 0], ["S", "2c", 0, 0, 0.5], ["S", "4i", 0.338, 0, 0.1209], ["S", "4i", 0.3309, 0, 0.6523]], "relaxed_in": "r²SCAN+rVV10", "starting_structure": "a calculated one from the Alexandria database"}, "ground_state": {"method": "r²SCAN+rVV10", "program": "our DFT code", "energy_above_hull_meV_per_atom": 134, "magnetic_order": "none"}, "notes_on_the_results": {"notes": ["No conductivity was calculated, since the Boltzmann equation needs every phonon to be real.", "There are imaginary modes at 3 of the 6 wavevectors that were calculated. The lowest calculated mode is 16i cm⁻¹ at Γ. It has 54% of its kinetic energy on S, 35% on Bi and 12% on Te. S moves furthest. So the crystal would probably distort at 0 K, unless zero-point motion prevents it. Heat can make such a structure stable, which harmonic phonons can't show."]}, "run_times": {"this_property": ["Our DFT code, r²SCAN+rVV10 single point, 90 runs: from 11 s (10 atoms, 192 k-points) to 53 s (20 atoms, 96 k-points) on 16 vCPUs (AMD EPYC), summing to 51 min.", "Our DFT code, r²SCAN DFPT permittivity and Born charges with their ground state (10 atoms, 96 k-points, 768-point k-mesh for the density and further k-points of its own for the field's response): 5.5 min on 16 vCPUs (AMD EPYC).", "phonopy, phonon spectrum and thermal properties from given force constants (10 atoms): 3 s on 4 vCPUs (AMD EPYC).", "phonopy, phonon density of states from given force constants (10 atoms): 2 s on 4 vCPUs (AMD EPYC).", "Together these used 15 vCPU-hours."]}}